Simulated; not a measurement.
{"formula": "Zr3Ti3Ge2Si", "space_group": "P-62m", "property": "Bader charges", "method": {"name": "r²SCAN, with Bader's analysis of the density", "program": "our DFT code", "known_error": "In our tests on over 100 crystals, our DFT code's and VASP's mean charges of an element differed by 0.01 e in the median, and by about 0.3 e at most, in perchlorates, where our DFT code's match a calculation with all the electrons."}, "notes": ["A Bader charge is not an oxidation state: in a salt it's usually smaller, and in an alloy it also counts how the atoms share the space.", "Our own script averages the atoms' charges, and gives any maximum of the density on a bond between two like atoms of a non-metal or metalloid to those atoms.", "Electrons between the atoms, as in an electride, count as an atom's unless the density has a maximum there."], "values": {"mean_charges_e": {"Zr": 1.21, "Ti": 0.96, "Ge": -2.02, "Si": -2.47}, "mean_basin_volumes_Å3": {"Zr": 16.3, "Ti": 12.6, "Ge": 25.3, "Si": 24.2}}, "structure": {"cell": {"a": 7.048, "c": 3.754}, "sites": [["Zr", "3f", 0.4037, 0, 0], ["Ti", "3g", 0.7579, 0, 0.5], ["Ge", "2d", "1/3", "2/3", 0.5], ["Si", "1a", 0, 0, 0]], "relaxed_in": "r²SCAN", "starting_structure": "a calculated one from the Open Quantum Materials Database"}, "ground_state": {"method": "r²SCAN", "program": "our DFT code", "energy_above_hull_meV_per_atom": 0, "magnetic_order": "none"}, "run_times": {"this_property": ["Our DFT code, r²SCAN single point with Bader charges (9 atoms, 637 k-points): 35 s on 4 vCPUs (AMD EPYC)."]}}